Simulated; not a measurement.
{"formula": "Mn2Ni4Zn2C", "space_group": "I4/mmm", "property": "Bader charges", "method": {"name": "r²SCAN, with Bader's analysis of the density", "program": "our DFT code", "known_error": "In our tests on over 100 crystals, our DFT code's and VASP's mean charges of an element differed by 0.01 e in the median, and by about 0.3 e at most, in perchlorates, where our DFT code's match a calculation with all the electrons."}, "notes": ["A Bader charge is not an oxidation state: in a salt it's usually smaller, and in an alloy it also counts how the atoms share the space.", "Our own script averages the atoms' charges, and gives any maximum of the density on a bond between two like atoms of a non-metal or metalloid to those atoms.", "Electrons between the atoms, as in an electride, count as an atom's unless the density has a maximum there.", "The remaining notes are on the crystal's structure and ground state.", "r²SCAN can give a metal moments that are too large, or that the real one lacks, and can choose the wrong order."], "structure": {"cell": {"a": 5.366, "c": 7.08}, "sites": [["Mn", "4e", 0, 0, 0.2769], ["Ni", "8h", 0.2501, 0.2501, 0], ["Zn", "4d", 0, 0.5, 0.25], ["C", "2a", 0, 0, 0]], "relaxed_in": "r²SCAN", "starting_structure": "a calculated one from the Alexandria database"}, "values": {"mean_charges_e": {"Mn": 0.71, "Ni": -0.14, "Zn": 0.18, "C": -1.23}, "mean_basin_volumes_Å3": {"Mn": 10.5, "Ni": 12.0, "Zn": 12.2, "C": 8.6}}, "ground_state": {"method": "r²SCAN", "program": "our DFT code", "energy_above_hull_meV_per_atom": 83, "magnetic_order": "antiferromagnetic"}, "run_times": {"this_property": ["Our DFT code, r²SCAN single point with Bader charges (18 atoms, 567 k-points, spin-polarised): 39 s on 16 vCPUs (Intel Xeon)."]}}